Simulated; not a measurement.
{"formula": "CuMnCrO4", "space_group": "Imma", "property": "surface energy and band edges", "of": {"face": "(0 0 1)", "terminations": ["Cu, with 2 O at 0.89 Å beneath it as cut", "Mn2O4, with Cu at 1.02 Å beneath it as cut"]}, "method": {"name": "r²SCAN on a slab, with HSE06 for the band edges that are marked so", "program": "dft", "known_error": "Magnets with a gap are untested, and on ten faces of other crystals ionisation energies were on average 0.8 eV too low in r²SCAN and 0.4 eV off in HSE06, and up to 1.7 and 1.1 too low."}, "notes": ["The slab was started in the crystal's magnetic order, and no other was tried at the face.", "The moments are sizes, for each element's outermost atoms, however deep those lie. Each is within a sphere whose radius is about 0.4 of its atom's shortest bond, so a change in that bond at the face changes the value by that alone.", "The slab's two sides differ, so its energy and stress are their means, and any pair of numbers is in the order of the terminations.", "In r²SCAN+U (U = 1.7 eV on Mn and 1 eV on Cr) the crystal is a metal. Here it's relaxed and cut without the U, which our slabs keep only for closed shells, or for magnets with a clear gap. The slab's d or f electrons may still have settled in other orbitals than the crystal's, which isn't checked directly.", "The slab's atoms weren't shaken in DFT, so any distortion that orders the orbitals at the face may have been missed. In our tests with a U on six faces whose ions have a choice of orbitals, shaking lowered two surface energies, by 12 and 23%.", "The slab is bare and stoichiometric. A learned potential (PET-OMat) chose its cut and starting positions, from which r²SCAN relaxed it, with its middle held. A reconstruction may have been missed.", "The remaining notes are on the crystal's structure and ground state.", "r²SCAN can choose the wrong magnetic order, or give one to a crystal that really has none."], "caution": "Some of these results are doubtful; see the notes after them.", "structure": {"cell": {"a": 5.866, "b": 5.826, "c": 8.266}, "sites": [["Cu", "4e", 0, 0.25, 0.6233], ["Mn", "4a", 0, 0, 0], ["Cr", "4c", 0.25, 0.25, 0.25], ["O", "8h", 0, 0.0227, 0.2312], ["O", "8i", 0.22, 0.25, 0.0096]], "relaxed_in": "r²SCAN", "starting_structure": "a calculated one from the Alexandria database", "slab": {"atoms": 84, "thickness_A": 24.8, "surface_cell": {"a": 5.83, "b": 5.87, "gamma": 90.0}}}, "values": {"mean_surface_energy_J_per_m2": 1.3, "ionisation_energy_eV": [4.35, 5.57], "electron_affinity_eV": [3.9, 5.12], "ionisation_energy_hse06_eV": [5.23, 6.58], "electron_affinity_hse06_eV": [4.28, 5.62], "mean_tensile_surface_stress_averaged_over_directions_N_per_m": -0.7, "outer_atoms_move_out_from_slab_middle_A": [{"Cu": -0.62}, {"O": -0.08, "Mn": -0.12}], "moment_within_spheres_of_topmost_atoms_μB": [{"Cr": 2.21, "Mn": 2.79}, {"Cr": 2.29, "Mn": 3.09}], "their_moment_within_spheres_in_the_crystal_μB": [{"Cr": 2.36, "Mn": 2.69}, {"Cr": 2.36, "Mn": 2.69}]}, "ground_state": {"method": "r²SCAN", "program": "dft", "energy_above_hull_meV_per_atom": 0, "magnetic_order": "antiferromagnetic"}, "notes_on_the_results": {"notes": ["The slab has a gap of at most 0.2 eV. That may be because its faces have states of their own or charge passes between them, but also because its d or f electrons have filled other orbitals than in the crystal, so all its values are doubtful.", "HSE06 was run on a mesh that is coarse for a slab with no gap, so its band edges are less sure.", "The cut breaks 5.9 Cr–O (1.99 Å), 5.9 Cu–O (1.97 to 1.98 Å) and 5.9 Mn–O (1.92 Å) bonds per nm², for the two new faces together.", "Another cut of this face gives 1.2 J/m², as the mean of its two sides.", "The remaining notes are on the crystal's structure and ground state.", "In its magnetic order, a distortion shifts atoms by up to 0.02 Å, which is averaged out in the structure that is given.", "Without a U, the gap in r²SCAN of a compound with moments on an open d shell can be several times too narrow."]}, "run_times": {"this_property": ["The learned potential PET-OMat, first guess at the structure, which DFT may not use (28 atoms): 13 s on 4 vCPUs (AMD EPYC).", "The learned potential PET-OMat, screening and relaxations of candidate slabs, 4 runs: from 1.7 min (at most 96 atoms, 1 face) to 13 min (at most 194 atoms, 6 faces) on 16 vCPUs (AMD EPYC), summing to 23 min.", "r²SCAN single point, 27 runs (spin-polarised): from 26 s (28 atoms, 5×5×5 k-mesh) to 20 min (84 atoms, 60 k-points, cell with vacuum) on 16 vCPUs, summing to 2.7 h.", "r²SCAN single point, 5 runs (140 atoms, spin-polarised, cell with vacuum): from 13 min (60 k-points) to 28 min (49 k-points) on 32 vCPUs (Intel Xeon), summing to 1.7 h.", "r²SCAN relaxation in a fixed cell, 14 runs (spin-polarised, cell with vacuum): from 65 s (56 atoms, 16 k-points, 7 steps) to 16 min (84 atoms, 49 k-points, 5 steps) on 16 vCPUs, summing to 99 min.", "r²SCAN relaxation in a fixed cell, 3 runs (140 atoms, spin-polarised, cell with vacuum): from 15 min (28 k-points, 7 steps) to 19 min (25 k-points, 6 steps) on 32 vCPUs (Intel Xeon), summing to 49 min.", "HSE06 single point with band energies (28 atoms, 24 k-points, bands at 2 k-points, spin-polarised): 94 s on 16 vCPUs (Intel Xeon).", "PBEsol+U single point (28 atoms, 8 k-points, spin-polarised): 12 s on 4 vCPUs (Intel Xeon).", "HSE06 single point, 5 runs (spin-polarised): from 66 s (28 atoms, 24 k-points) to 38 min (84 atoms, 8 k-points, cell with vacuum) on 16 vCPUs, summing to 92 min.", "HSE06 single point (84 atoms, 8 k-points, spin-polarised, cell with vacuum): 20 min on 32 vCPUs (Intel Xeon).", "r²SCAN single point with band energies (28 atoms, 24 k-points, bands at 1 k-point, spin-polarised): 29 s on 4 vCPUs (Intel Xeon).", "r²SCAN single point with band energies, 4 runs (spin-polarised): from 13 s (28 atoms, 64 k-points, bands at 1 k-point) to 65 min (140 atoms, 16 k-points, bands at 20 k-points, cell with vacuum) on 16 vCPUs, summing to 84 min.", "r²SCAN single point with band energies, 2 runs (140 atoms, 60 k-points, bands at 22 k-points, spin-polarised, cell with vacuum): 27 to 33 min each on 32 vCPUs (Intel Xeon).", "HSE06 single point, unfinished (56 atoms, 16 k-points, spin-polarised, cell with vacuum): 5.0 h on 16 vCPUs (Intel Xeon).", "Together these used 326 vCPU-hours.", "These runs were for 6 cuts of its faces together."]}}